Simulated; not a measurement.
{"subject": "A step of wet etching: the Si–Ge bond of Si(GeH₃)(OH)₂–GeH₃, attacked in water by HO₂⁻, as an oxidant, with 4 further water molecules", "context": "The cluster is a free molecule that stands for one site of SiGe, with no lattice to hold it. The etchant is met in the SC-1 clean. Clusters and etchants are crossed systematically, so this needn't be a workable etch, and one step's rate isn't a film's etch rate.", "cluster_smiles": "O[Si:1](O)([GeH3])[GeH3:2]", "etchant_smiles": "[O-:3][OH:4]", "numbered_atoms": "1 is the centre, 2 leaves it, and 3 or an atom like it attacks, and parts from 4. Protons on N, O, S and halogens are free to move, so the names are of the starting forms.", "total_charge": -1, "method": {"search": "A learned potential (OrbMol-v2), with a correction for the solvent that we fitted to DFT, searched at random for the complexes, intermediates and saddles, with protons passing directly or by way of the other molecules. It kept only paths on which the named etchant breaks the named bond, though a water may bind the centre too, and which leave the cluster's other bonds whole. So an attack by another of the molecules, on another bond or on a capping group may be faster. Most of that search ran on a quicker network that we taught to copy the potential, which then refined the lowest. All structures are closed shells, so no path by way of radicals, or of the solid's own electrons and holes, was searched.", "structures_and_vibrations": "B3LYP-D4 in PySCF, in a C-PCM continuum of water with SMD's radii (but at least 2 Å for metals), then converged the lowest candidates, followed each saddle downhill to both its ends by relaxations in short steps, and gave the vibrations, by differences of its forces. Its basis is def2-SVP on H to F, and def2-TZVP on heavier atoms without the main groups' f functions, with diffuse functions on N, chalcogens and halogens. Every structure, vibration and energy here is from DFT or beyond. ", "energies": "Final energies are single points by PySCF, in the def2-TZVPD basis with density fitting, in SMD's continuum of water at 25 °C, with SMD18's radii for Br and I and at least 2 Å for each metal. Elements past Kr have def2's scalar-relativistic core potentials, and there is no other relativity, no spin–orbit coupling and no counterpoise correction. The second continuum is C-PCM, with 1.2 times the van der Waals radii (1.32 Å for H, and at least 2.4 Å for metals) and no surface tensions. The values in a vacuum are on the same structures. There most ions with two or more negative charges don't bind their last electrons, which only the basis holds in. CCSD(T) is a composite estimate of its basis limit in a vacuum, with ωB97M-V's solvation energy added: Hartree–Fock in quadruple zeta, MP2's correlation extrapolated from triple and quadruple zeta (both by PySCF), and Psi4's DLPNO-CCSD(T) less its local MP2 in triple zeta, with its normal cut-offs, but for a tight one on pairs and looser ones on triples. The bases are jun-cc-pV(n+d)Z for H, B to F and Al to Cl, cc-pwCVnZ for the d block, and aug-cc-pwCVnZ less its highest diffuse shell for the heavier p block, with core potentials from Cu on. The d block's outer cores and the heavier p block's d shells are correlated, and other cores are frozen. On 14 small reactions of ours, the local approximation was 0.014 eV (0.6% of their mean size) from canonical CCSD(T) on average, and at most 0.04 eV (3%), and bound every complex a little too weakly.", "charges_and_bond_orders": "Charges, Wiberg's bond orders (both in intrinsic atomic orbitals) and frontier levels are ωB97M-V's in SMD. Atoms are numbered by their lines in that point's own structure, and angles are in degrees.", "free_energies": "A free energy adds to each method's energy the zero-point and thermal terms of a rigid rotor and harmonic oscillator, with Grimme's free-rotor entropy for soft modes, at 1 mol/L. Each state is the lowest arrangement that was found for it, with no symmetry number or entropy of conformers, so values are for one bond. Changes of conformer and of hydrogen bonds, the moves of protons away from an intermediate's centre or within the reactants' and products' complexes, and a metal's uptake of water are all taken to be fast.", "barriers_and_rates": "The barrier is the largest rise in free energy along the path, from the separate reactants, their complex, or any intermediate that is reached before that rise's top. B3LYP-D4, with estimated thermal terms, judges which minima off the path are so reached. But where such a minimum seemed deep enough to raise the barrier, and its way in lay within about 30 kJ/mol of that top, ωB97M-V at 25 °C settles it for all methods. Every method's barrier is along the path that is lowest by ωB97M-V, which needn't be its own lowest. Rates are Eyring's, with no tunnelling or recrossing. The continuum is that of pure water at 25 °C at every temperature, which is a rough stand-in for a hot or concentrated bath, and its own entropy is counted in the energy. Bringing molecules together costs a gas's entropy here, so a barrier from the separate reactants probably grows too fast with temperature, by roughly 15 kJ/mol in 100 K, and these rates give no reliable activation energy."}, "known_errors": "These calculations missed their check against measurements, in every method. On 31 measured rates of molecules in water, ωB97M-V's barriers are 13 kJ/mol (17%) off on average, which is over a hundredfold in rate. It orders 49 of 53 clearly different pairs of molecules' rates rightly, but its differences are about as far off as the measured ones are large. Against 19 etch rates of Si, Ge and their compounds, each taken as one site's barrier, it's 27 kJ/mol (30%) off, and orders only 16 of 21 clear pairs rightly, so it doesn't predict selectivities. Its 22 activation energies are 30 kJ/mol (51%) too low on average. No molecule tested an oxidation, fluoride's attack on Si, or any bond of Si or Ge but Si–O, and nothing tested HfO₂, ZrO₂, a low-k film or any III–V compound but AlN. For bonds of Ge, ωB97M-V rightly makes SiGe slower than Si in TMAH, but with a barrier 40 kJ/mol (46%) too high. That of Ge in H₂O₂ is 57 (83%) too high, which wrongly makes it slower than Si there, though it really etches far faster. In our oxidations by peroxides, ωB97M-V is on average 14 kJ/mol (about 12% of the barrier) above CCSD(T) at 100 highest saddles whose O–O is over 1.7 Å, by up to 49, but on average level with it at 292 shorter ones. So a barrier with a long O–O is probably too high, and its choice between two mechanisms with unlike O–O lengths is unreliable. The products' complex is the lowest oxidised form that was found, which may lie further steps beyond the last saddle. In our own tests, three new searches in place of the one, with an earlier and less thorough way of following them up, moved 102 barriers by 4 kJ/mol (6%) on average, 13 of them by over 10, and by at most 26. Converging and vibrating the structures again in a triple-zeta basis on every atom moved 21 smaller cases' barriers by 1.2 kJ/mol (1.4%) on average, and by at most 4. The forces leave out the grid's response. Adding it, on a finer grid, moved 34 structures' free energies by 0.3 kJ/mol on average (0.4% of a typical barrier), and by at most 3.", "separate_reactants": {"about": "The zero of every level is the cluster alone at 1 mol/L, and the etchant together with its waters at 1 mol/L, each in the continuum. The etchant's waters are arranged as in a further search, for forms with fewer hydrogen bonds, whose softer vibrations lower the free energy. ", "cluster": {"centre": "Si2", "centre's_charge": 1.14, "centre's_neighbours": [{"atoms": "Si2–Ge5", "group": "GeH₃, which leaves", "length_ang": 2.399, "bond_order": 0.91, "charge": 0.15}, {"atoms": "Si2–O1", "group": "OH", "length_ang": 1.664, "bond_order": 0.75, "charge": -0.91, "hydrogen_bonds_accepted": 0, "angle_from_the_leaving_atom": 110}, {"atoms": "Si2–O3", "group": "OH", "length_ang": 1.664, "bond_order": 0.75, "charge": -0.91, "hydrogen_bonds_accepted": 0, "angle_from_the_leaving_atom": 110}, {"atoms": "Si2–Ge4", "group": "GeH₃", "length_ang": 2.386, "bond_order": 0.94, "charge": 0.19, "angle_from_the_leaving_atom": 115}], "highest_filled_eV": -9.09, "lowest_empty_eV": 0.843}, "etchant_with_its_waters": {"molecules": "HO₂⁻ + 4 H₂O", "highest_filled_eV": -9.033, "imaginary_modes_counted_as_real_per_cm": ["29i"]}}, "mechanism": "oxidation in several steps", "lowest_path_found": [{"point": "the reactants' complex", "molecules": "Ge₂SiH₇O₂⁻ + H₂O₂ + 4 H₂O", "free_energy_at_25_C_kJ_per_mol": {"ωB97M-V": 3.2, "PBE0-D3(BJ)": -5.4, "r²SCAN-D4": -6.6, "LC-ωPBE-D3(BJ)": 5.9, "ωB97M-V in C-PCM": -7.8}, "energy_without_thermal_terms_by_ωB97M-V_kJ_per_mol": -78.8, "centre": "Si2", "centre's_charge": 1.14, "centre's_neighbours": [{"atoms": "Si2–Ge5", "group": "GeH₃, which leaves", "length_ang": 2.402, "bond_order": 0.9, "charge": 0.14}, {"atoms": "Si2–O1", "group": "OH", "length_ang": 1.679, "bond_order": 0.71, "charge": -0.9, "hydrogen_bonds_accepted": 1, "angle_from_the_leaving_atom": 102}, {"atoms": "Si2–O3", "group": "O", "length_ang": 1.608, "bond_order": 0.92, "charge": -1.02, "hydrogen_bonds_accepted": 3, "angle_from_the_leaving_atom": 112}, {"atoms": "Si2–Ge4", "group": "GeH₃", "length_ang": 2.407, "bond_order": 0.88, "charge": 0.12, "angle_from_the_leaving_atom": 111}]}, {"point": "saddle 1", "what": "Between the two ends of its descents, Si2–O6 forms.", "unstable_mode_per_cm": "93i", "that_mode_mostly_changes": ["Si2–O6"], "free_energy_at_25_C_kJ_per_mol": {"ωB97M-V": 37.2, "PBE0-D3(BJ)": 40.0, "r²SCAN-D4": 32.6, "LC-ωPBE-D3(BJ)": 46.3, "ωB97M-V in C-PCM": 28.2}, "energy_without_thermal_terms_by_ωB97M-V_kJ_per_mol": -50.7, "centre": "Si2", "centre's_charge": 1.15, "centre's_neighbours": [{"atoms": "Si2–Ge5", "group": "GeH₃, which leaves", "length_ang": 2.388, "bond_order": 0.91, "charge": 0.16}, {"atoms": "Si2–O1", "group": "OH", "length_ang": 1.702, "bond_order": 0.67, "charge": -0.93, "hydrogen_bonds_accepted": 0, "angle_from_the_leaving_atom": 98}, {"atoms": "Si2–O3", "group": "OH", "length_ang": 1.678, "bond_order": 0.71, "charge": -0.89, "hydrogen_bonds_accepted": 1, "angle_from_the_leaving_atom": 119}, {"atoms": "Si2–Ge4", "group": "GeH₃", "length_ang": 2.391, "bond_order": 0.9, "charge": 0.15, "angle_from_the_leaving_atom": 118}, {"atoms": "Si2–O6", "group": "O(O)", "length_ang": 2.406, "bond_order": 0.19, "charge": -0.55, "hydrogen_bonds_accepted": 2, "angle_from_the_leaving_atom": 77}]}, {"point": "intermediate 1", "what": "an adduct", "molecules": "Ge₂SiH₉O₄⁻ + 4 H₂O", "free_energy_at_25_C_kJ_per_mol": {"ωB97M-V": 10.9, "PBE0-D3(BJ)": 11.3, "r²SCAN-D4": 1.0, "LC-ωPBE-D3(BJ)": 28.7, "ωB97M-V in C-PCM": -10.1}, "energy_without_thermal_terms_by_ωB97M-V_kJ_per_mol": -74.9, "centre": "Si2", "centre's_charge": 1.28, "centre's_neighbours": [{"atoms": "Si2–Ge5", "group": "GeH₃, which leaves", "length_ang": 2.445, "bond_order": 0.8, "charge": 0.1}, {"atoms": "Si2–O1", "group": "OH", "length_ang": 1.692, "bond_order": 0.68, "charge": -0.89, "hydrogen_bonds_accepted": 1, "angle_from_the_leaving_atom": 120}, {"atoms": "Si2–O3", "group": "OH", "length_ang": 1.707, "bond_order": 0.66, "charge": -0.88, "hydrogen_bonds_accepted": 1, "angle_from_the_leaving_atom": 125}, {"atoms": "Si2–Ge4", "group": "GeH₃", "length_ang": 2.507, "bond_order": 0.72, "charge": 0.0, "angle_from_the_leaving_atom": 91}, {"atoms": "Si2–O7", "group": "O(O)", "length_ang": 1.8, "bond_order": 0.53, "charge": -0.59, "hydrogen_bonds_accepted": 0, "angle_from_the_leaving_atom": 81}]}, {"point": "saddle 2", "what": "Between the two ends of its descents, Ge5–O7 forms, Si2–Ge5 breaks, O6–O7 breaks and H13 moves from O3 to O6.", "unstable_mode_per_cm": "462i", "that_mode_mostly_changes": ["O6–O7", "Ge5–O7"], "free_energy_at_25_C_kJ_per_mol": {"ωB97M-V": 38.3, "PBE0-D3(BJ)": 25.3, "r²SCAN-D4": -4.5, "LC-ωPBE-D3(BJ)": 68.6, "ωB97M-V in C-PCM": 16.4}, "energy_without_thermal_terms_by_ωB97M-V_kJ_per_mol": -45.1, "centre": "Si2", "centre's_charge": 1.32, "centre's_neighbours": [{"atoms": "Si2–Ge5", "group": "GeH₃(O), which leaves", "length_ang": 2.55, "bond_order": 0.61, "charge": 0.12}, {"atoms": "Si2–O1", "group": "OH", "length_ang": 1.684, "bond_order": 0.69, "charge": -0.9, "hydrogen_bonds_accepted": 1, "angle_from_the_leaving_atom": 112}, {"atoms": "Si2–O3", "group": "OH", "length_ang": 1.707, "bond_order": 0.66, "charge": -0.89, "hydrogen_bonds_accepted": 1, "angle_from_the_leaving_atom": 137}, {"atoms": "Si2–Ge4", "group": "GeH₃", "length_ang": 2.452, "bond_order": 0.79, "charge": 0.07, "angle_from_the_leaving_atom": 91}, {"atoms": "Si2–O7", "group": "O(Ge)(O)", "length_ang": 1.733, "bond_order": 0.61, "charge": -0.6, "hydrogen_bonds_accepted": 0, "angle_from_the_leaving_atom": 69}], "other_changing_bonds": [{"atoms": "Ge5–O7", "length_ang": 2.515, "bond_order": 0.18}, {"atoms": "O6–O7", "length_ang": 1.653, "bond_order": 0.78}]}, {"point": "the products' complex", "molecules": "Ge₂SiH₇O₃⁻ + 5 H₂O", "free_energy_at_25_C_kJ_per_mol": {"ωB97M-V": -466.8, "PBE0-D3(BJ)": -453.5, "r²SCAN-D4": -465.2, "LC-ωPBE-D3(BJ)": -458.5, "ωB97M-V in C-PCM": -473.3}, "energy_without_thermal_terms_by_ωB97M-V_kJ_per_mol": -547.9, "centre": "Si2", "centre's_charge": 1.55, "centre's_neighbours": [{"atoms": "Si2–Ge5", "group": "GeH₃(O), which leaves", "length_ang": 3.178, "bond_order": 0, "charge": 0.81}, {"atoms": "Si2–O1", "group": "O", "length_ang": 1.602, "bond_order": 0.9, "charge": -1.03, "hydrogen_bonds_accepted": 3}, {"atoms": "Si2–O3", "group": "OH", "length_ang": 1.663, "bond_order": 0.71, "charge": -0.95, "hydrogen_bonds_accepted": 0}, {"atoms": "Si2–Ge4", "group": "GeH₃", "length_ang": 2.396, "bond_order": 0.84, "charge": 0.09}, {"atoms": "Si2–O7", "group": "O(Ge)", "length_ang": 1.646, "bond_order": 0.74, "charge": -0.99, "hydrogen_bonds_accepted": 0}], "imaginary_modes_counted_as_real_per_cm": ["6i"]}], "barrier": {"at_25_C_kJ_per_mol": {"ωB97M-V": 38.3, "PBE0-D3(BJ)": 45.4, "r²SCAN-D4": 39.2, "LC-ωPBE-D3(BJ)": 68.6, "ωB97M-V in C-PCM": 36.0}, "range_over_the_methods_kJ_per_mol": 32.6, "that_range_as_percent_of_ωB97M-V's_barrier": 85, "by_ωB97M-V_it_runs": "from the separate reactants to saddle 2", "its_parts_by_ωB97M-V_kJ_per_mol": {"energy_in_a_vacuum": -130.6, "the_continuum": 85.5, "zero_point_energy": 16.2, "thermal_enthalpy": -8.3, "minus_T_times_entropy": 75.4}, "the_same_rise_by_the_structures'_B3LYP-D4_kJ_per_mol": 29.4}, "rates": [{"celsius": 25, "barrier_by_ωB97M-V_kJ_per_mol": 38.3, "log10_of_the_rate_per_second_with_1_mol_per_L_of_etchant": {"ωB97M-V": 6.1, "PBE0-D3(BJ)": 4.8, "r²SCAN-D4": 5.9, "LC-ωPBE-D3(BJ)": 0.8, "ωB97M-V in C-PCM": 6.5}, "log10_of_the_dilute_rate_constant_from_the_separate_reactants_by_ωB97M-V_L_per_mol_s": 6.1}, {"celsius": 80, "barrier_by_ωB97M-V_kJ_per_mol": 51.3, "log10_of_the_rate_per_second_with_1_mol_per_L_of_etchant": {"ωB97M-V": 5.3, "PBE0-D3(BJ)": 5.0, "r²SCAN-D4": 6.1, "LC-ωPBE-D3(BJ)": 0.8, "ωB97M-V in C-PCM": 6.8}}], "net_reaction": {"about": "That bond's reaction with the neutral reagent, between separate molecules in the continuum with no explicit water, each at 1 mol/L but for water, which is pure. The path's own products may differ from these, as by taking up water. Against eight measured equilibria, ωB97M-V's net reactions are 28 kJ/mol (109%) too favourable for the four in which HF replaces a borate's OH, and 6 (47%) off on average for the rest.", "smiles": "OO + O[Si](O)([GeH3])[GeH3] >> O + O[Si](O)([GeH3])[O][GeH3]", "free_energy_at_25_C_kJ_per_mol": {"ωB97M-V": -470.1, "PBE0-D3(BJ)": -449.2, "r²SCAN-D4": -461.9, "LC-ωPBE-D3(BJ)": -463.4, "CCSD(T)": -476.9, "ωB97M-V in C-PCM": -467.3}, "energy_without_thermal_terms_by_ωB97M-V_kJ_per_mol": -485.3}, "starts_in_the_search": 8371, "series": ["Si–GeH₃, with OH or GeH₃ on the centre, in which what changes is the number of GeH₃ groups on the centre", "Si(GeH₃)–GeH₃, with H or OH on the centre, in which what changes is the number of OH groups on the centre", "Si(GeH₃)–GeH₃, with OH or F on the centre, in which what changes is the number of F groups on the centre", "M(OH)₂ with two M′H₃ groups, one of which leaves, in which what changes is the elements M and M′", "Si(GeH₃)(OH)₂–GeH₃ with each etchant"], "structures_ang": {"the separate cluster": ["O -1.335 -1.035 1.150", "Si -0.541 0.064 0.185", "O -1.574 1.255 -0.349", "Ge 1.015 1.164 1.622", "Ge 0.428 -1.064 -1.697", "H -1.884 -1.717 0.731", "H -2.167 1.060 -1.092", "H 0.290 1.842 2.804", "H 2.030 0.153 2.190", "H 1.793 2.245 0.845", "H 1.190 -0.071 -2.600", "H 1.421 -2.152 -1.238", "H -0.665 -1.744 -2.552"], "the reactants' complex": ["O -0.219 1.606 -0.151", "Si -0.899 0.118 0.228", "O 0.135 -1.103 0.066", "Ge -2.786 -0.212 -1.230", "Ge -1.596 0.429 2.505", "O 3.122 -0.193 0.939", "O 2.233 -1.115 1.609", "O 2.116 -0.728 -1.704", "O -0.792 -3.452 -0.820", "O 1.901 2.141 1.512", "O 1.025 1.621 -2.550", "H 0.176 1.684 -1.061", "H 1.410 -1.128 1.009", "H -3.878 0.873 -1.066", "H -3.478 -1.576 -0.987", "H -2.366 -0.195 -2.722", "H -0.420 0.869 3.413", "H -2.167 -0.873 3.114", "H -2.698 1.507 2.654", "H 2.738 0.696 1.181", "H 1.309 -0.944 -1.159", "H 2.746 -0.478 -1.000", "H -1.734 -3.297 -0.985", "H -0.455 -2.575 -0.481", "H 1.543 2.104 2.413", "H 1.111 2.029 0.927", "H 1.488 0.762 -2.360", "H 0.433 1.429 -3.294"], "saddle 1": ["O 2.426 -1.061 -1.942", "Si 1.391 -0.252 -0.861", "O 0.267 0.357 -1.948", "Ge 2.736 1.470 0.110", "Ge 0.817 -2.135 0.491", "O -0.219 0.672 0.671", "O -0.981 1.695 -0.047", "O -1.955 -1.241 -2.415", "O -3.290 0.235 -0.443", "O 0.370 1.838 2.980", "O -2.191 -0.587 1.974", "H 2.805 -0.523 -2.655", "H -0.297 1.034 -1.499", "H 4.108 1.632 -0.600", "H 2.049 2.854 0.060", "H 3.053 1.181 1.596", "H 1.791 -3.325 0.294", "H 0.836 -1.792 1.997", "H -0.599 -2.662 0.166", "H -1.866 1.265 -0.179", "H -1.119 -0.720 -2.357", "H -2.288 -1.082 -3.311", "H -1.959 -1.523 2.063", "H -2.903 -0.339 -1.144", "H 1.325 1.997 2.963", "H 0.178 1.405 2.094", "H -3.091 -0.225 0.403", "H -1.394 -0.166 1.537"], "intermediate 1": ["O 0.634 -0.402 -0.712", "Si 0.774 -0.409 0.975", "O -0.590 0.188 1.810", "Ge -0.229 -2.704 1.076", "Ge 2.835 -1.200 2.027", "O 0.827 2.363 0.773", "O 1.640 1.164 1.096", "O -3.109 -0.008 0.706", "O -1.425 1.997 -2.997", "O -1.907 -0.388 -1.784", "O 1.061 2.074 -1.923", "H 0.976 0.398 -1.168", "H -0.532 1.150 1.948", "H 0.496 -3.767 0.188", "H -0.203 -3.374 2.490", "H -1.726 -2.855 0.651", "H 3.211 -2.607 1.486", "H 2.591 -1.417 3.547", "H 4.135 -0.355 1.935", "H -2.447 -0.241 -0.974", "H -3.492 0.875 0.821", "H -2.225 0.042 1.147", "H -1.678 1.121 -2.600", "H 1.743 2.444 -2.504", "H -0.992 -0.490 -1.426", "H -1.484 1.869 -3.956", "H 0.915 2.409 -0.212", "H 0.201 2.122 -2.418"], "saddle 2": ["O 0.552 -0.513 -0.715", "Si 0.664 -0.412 0.962", "O -0.695 0.403 1.598", "Ge -0.315 -2.602 1.470", "Ge 2.947 -1.184 1.797", "O 1.051 2.402 0.864", "O 1.739 0.930 1.170", "O -3.221 0.071 0.608", "O -1.403 1.956 -2.933", "O -1.975 -0.471 -1.827", "O 1.113 1.910 -1.906", "H 0.901 0.275 -1.195", "H -0.529 1.367 1.563", "H 0.311 -3.753 0.635", "H -0.099 -3.032 2.949", "H -1.850 -2.720 1.241", "H 4.255 -0.646 1.154", "H 3.015 -2.731 1.598", "H 3.114 -0.977 3.328", "H -2.530 -0.286 -1.034", "H -3.632 0.948 0.630", "H -2.329 0.197 1.022", "H -1.683 1.067 -2.586", "H 1.802 2.111 -2.557", "H -1.072 -0.589 -1.447", "H -1.482 1.890 -3.896", "H 1.108 2.387 -0.118", "H 0.244 2.004 -2.376"], "the products' complex": ["O 0.097 -0.784 -0.085", "Si -0.317 0.555 -0.861", "O -1.420 1.458 -0.005", "Ge 1.598 1.914 -1.336", "Ge -2.442 -0.693 -2.868", "O -1.039 1.223 2.707", "O -1.009 0.286 -2.330", "O -1.239 -1.474 2.084", "O 1.729 1.551 2.697", "O 2.291 -0.755 1.353", "O 0.096 -3.103 -1.380", "H -0.733 -1.255 1.241", "H -1.307 1.449 0.980", "H 2.130 2.667 -0.090", "H 1.321 3.010 -2.397", "H 2.795 1.092 -1.875", "H -3.548 0.315 -3.220", "H -2.854 -1.620 -1.712", "H -1.961 -1.476 -4.098", "H 1.475 -0.782 0.760", "H -0.065 1.370 2.762", "H -0.657 -2.065 2.583", "H 1.991 0.726 2.211", "H 1.894 2.264 2.060", "H 3.041 -0.659 0.748", "H 0.085 -2.220 -0.908", "H -1.132 0.243 2.647", "H -0.819 -3.236 -1.667"]}, "run_times": ["search by a learned potential (OrbMol-v2) plus a model of solvation (28 atoms): 1,011 s on 32 vCPUs (AMD EPYC).", "convergence of saddles, with the descents to their ends, by B3LYP-D4 in C-PCM water, in PySCF, 2 runs (28 atoms): 815 to 891 s each on 16 vCPUs (AMD EPYC, Intel Xeon).", "relaxation of the lowest candidates by B3LYP-D4 in C-PCM water, in PySCF, 3 runs (28 atoms): 505 to 633 s each on 16 vCPUs (AMD EPYC, Intel Xeon).", "vibrations by B3LYP-D4 in C-PCM water, in PySCF, 5 runs (28 atoms): 637 to 854 s each on 32 vCPUs (AMD EPYC).", "search by a learned potential (OrbMol-v2) plus a model of solvation, 3 runs (13 to 15 atoms): 92 to 593 s each on 16 vCPUs (AMD EPYC, Intel Xeon).", "relaxation of the lowest candidates by B3LYP-D4 in C-PCM water, in PySCF, 5 runs (3 to 15 atoms): 17 to 197 s each on 4 vCPUs (AMD EPYC).", "vibrations by B3LYP-D4 in C-PCM water, in PySCF, 2 runs (13 to 14 atoms): 135 to 293 s each on 16 vCPUs (AMD EPYC, Intel Xeon).", "vibrations by B3LYP-D4 in C-PCM water, in PySCF, 3 runs (3 to 15 atoms): 7 to 266 s each on 4 vCPUs (AMD EPYC).", "search by a learned potential (OrbMol-v2) plus a model of solvation, 2 runs (3 to 4 atoms): 10 to 60 s each on 4 vCPUs (AMD EPYC).", "def2-TZVPD single points in PySCF, in four functionals in SMD water, and in ωB97M-V also in C-PCM and a vacuum, 5 runs (28 atoms): 712 to 915 s each on 8 vCPUs (AMD EPYC).", "def2-TZVPD single points in PySCF, in four functionals in SMD water, and in ωB97M-V also in C-PCM and a vacuum, 5 runs (3 to 15 atoms): 18 to 231 s each on 4 vCPUs (AMD EPYC, Intel Xeon)."]}